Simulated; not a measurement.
{"formula": "Na2Li2P2S6", "space_group": "C2/m", "property": "refractive index and optical absorption", "method": {"name": "r²SCAN by independent particles, moved to HSE06's gap, without excitons, local fields, phonons or spin–orbit coupling", "program": "dft", "known_error": "In our tests on 54 crystals with direct gaps over 1.2 eV, it missed the refractive index measured below the gap by 3% on average, while Abbe numbers were about a quarter too high, and absorption near the edge was often only half the measured."}, "notes": ["Local fields, which are strong in a molecule or a molecular ion, would lower the index most along its bonds, and can halve the birefringence.", "The onsets share the error of HSE06's gap. In our tests on 150 semiconductors to which it gave 1 to 4 eV, HSE06 missed the measured gap by 0.3 eV on average, and was up to about 1 eV too narrow in ionic ones.", "Coordinates of k are in the reciprocal axes of the conventional cell.", "The remaining notes are on the crystal's structure and ground state.", "The gap in r²SCAN is typically 20 to 30% too narrow, by our tests."], "structure": {"cell": {"a": 6.632, "b": 11.234, "c": 7.082, "beta": 105.43}, "sites": [["Na", "4g", 0, 0.1644, 0], ["Li", "4h", 0, 0.3469, 0.5], ["P", "4i", 0.4487, 0, 0.8345], ["S", "4i", 0.2856, 0, 0.258], ["S", "8j", 0.2162, 0.3486, 0.2485]], "relaxed_in": "r²SCAN", "starting_structure": "a calculated one, made by putting other elements into a structure from the Materials Project or the Crystallography Open Database and relaxing it with the learned potential PET-OMat"}, "values": {"refractive_index_at_long_wavelengths": 2.08, "electronic_permittivity": 4.31, "refractive_index_at_589_nm": 2.15, "refractive_index_at_589_nm_by_polarisation": {"nearly perpendicular to the ab plane": 2.08, "at 3° from a": 2.15, "along b": 2.22}, "birefringence_at_long_wavelengths": 0.134, "birefringence_at_589_nm": 0.144, "abbe_number": 21, "onset_of_direct_absorption_at_1_per_μm_eV": 4.27, "onset_above_band_gap_eV": 0.58, "onset_of_direct_absorption_at_10_per_μm_eV": 4.57, "direct_absorption_at_589_nm_per_μm": 0, "efficiency_of_an_ideal_solar_cell_0.5_μm_thick_by_direct_absorption_percent": 0.0}, "ground_state": {"method": "r²SCAN", "program": "dft", "energy_above_hull_meV_per_atom": 18, "magnetic_order": "none"}, "notes_on_the_results": {"notes": ["Every transition is moved up by 0.68 eV, which makes the least direct gap 4.07 eV, as in HSE06. The band gap in HSE06 is 3.69 eV, and without phonons nothing is absorbed between the two.", "The transition across r²SCAN's least direct gap, at a point near k = (0.33, 1, −0.12), is weak: its Kane energy 2|p|²/m is 0.05 eV, as a mean over polarisations. The first transition at that point whose mean Kane energy is 1 eV or more lies 0.50 eV higher.", "Some polarisation reaches 1 per μm at 4.18 eV, and at 4.30 eV all of them do, a spread of 0.13 eV. The first polarisation lies along b and the last at 34° from c, 90° apart.", "Up to 11 eV, the mean ε₂, smoothed by 0.1 eV, has peaks of 8.4 at 6.0 eV and 8.3 at 9.5 eV."]}, "run_times": {"this_property": ["HSE06 single point with band energies (12 atoms, 3×3×3 k-mesh, bands at 6 k-points): 14 s on 16 vCPUs (Intel Xeon).", "r²SCAN single point with independent-particle optics (12 atoms, 84 k-points, 84 bands, k·p interpolation between the k-points): 30 s on 4 vCPUs (AMD EPYC).", "r²SCAN single point with independent-particle optics (12 atoms, 84 k-points, 1 k-point for the optics, 23 empty bands): 10 s on 4 vCPUs (AMD EPYC).", "Together these used 6.4 vCPU-minutes."]}}